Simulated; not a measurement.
{"formula": "Sr2Ga3Sn", "space_group": "Fmmm", "property": "orbital make-up of the electronic states", "method": {"name": "r²SCAN, with Löwdin's projections of the states", "program": "our DFT code", "known_error": "In our tests on 61 crystals, our DFT code and VASP agreed within 0.05 eV on a centre and 1 point on a share nine times in ten, but another choice of orbitals often changes a share by 10 to 60% of itself, and typically moves a centre by 0.1 eV, or by 0.3 for an early metal's d and 0.7 for a metal's p."}, "notes": ["Our DFT code projects the states on free atoms' orbitals, made orthogonal by Löwdin's method, and our own script averages over energy, so counts and shares are approximate.", "A shell's centre is the mean energy of the middle 80% of its filled states, over all its element's atoms, and its marks are the means around their 10% and 90% points. Its count includes its share of the bonds, so a formally empty shell has one too.", "Energies are from the Fermi level, and states are counted down to −17 eV. A shell may have gaps between its marks, so its centre is a mean and needn't be a level. Weight in a distant band can pull a mark far out, and the centre too.", "Densities of states are of both spins, and are converged to about 5%, except beside narrow peaks and in dips. Those at the Fermi level are averaged over about 0.1 eV, so beside a steep edge they take in its tail.", "The rest of the states lies in shells that aren't named, such as most elements' outer s, or in no orbital, as between the atoms. Most metals' empty p shells aren't projected on, so their neighbours' counts and shares take in part of that weight.", "The empty d shell of Sr is projected on for the shares, and not for the counts.", "The d shell of Sr is wide enough to take in part of the neighbours' states, so its weight at the Fermi level can be too high.", "These states are calculated without spin–orbit coupling, which would split Sn 5p."], "values": {"filled_shells": {"Ga 4s": {"electrons_per_atom": 1.1, "centre_eV": -6.9, "lower_mark_eV": -9.2, "upper_mark_eV": -3.4}, "Ga 4p": {"electrons_per_atom": 2.6, "centre_eV": -2.52, "lower_mark_eV": -7.1, "upper_mark_eV": -0.6}, "Sn 5s": {"electrons_per_atom": 1.3, "centre_eV": -7.85, "lower_mark_eV": -9.4, "upper_mark_eV": -4.1}, "Sn 5p": {"electrons_per_atom": 3.3, "centre_eV": -2.45, "lower_mark_eV": -6.2, "upper_mark_eV": -0.7}}, "states_at_the_fermi_level_per_eV_per_atom": 0.23, "mean_states_per_eV_per_atom_in_ranges_from_the_fermi_level": {"−1.5 to 0 eV": 0.46, "−0.3 to 0 eV": 0.26, "0 to 0.3 eV": 0.21, "0 to 1.5 eV": 0.35}, "shares_at_the_fermi_level_percent": {"Sr 4d": 45, "Ga 4p": 38, "Sn 5p": 13, "Ga 4s": 1, "Sn 5s": 1, "the rest": 3}, "states_at_the_fermi_level_per_eV_per_atom_of_its_element": {"Sr 4d": 0.32, "Ga 4s": 0.003, "Ga 4p": 0.18, "Sn 5s": 0.008, "Sn 5p": 0.18}}, "structure": {"cell": {"a": 8.837, "b": 9.64, "c": 15.325}, "sites": [["Sr", "8f", 0.25, 0.25, 0.25], ["Sr", "8h", 0, 0.2446, 0], ["Ga", "8i", 0, 0, 0.3408], ["Ga", "16n", 0.2395, 0, 0.4203], ["Sn", "8i", 0, 0, 0.1675]], "relaxed_in": "r²SCAN", "starting_structure": "a calculated one from the Alexandria database"}, "ground_state": {"method": "r²SCAN", "program": "our DFT code", "energy_above_hull_meV_per_atom": 0, "magnetic_order": "none"}, "notes_on_the_results": {"notes": ["Within 1.5 eV of the Fermi level the density of states, per eV and atom and averaged over about 0.1 eV, is highest (0.68) at the lower end of that range. Within 1.5 eV of the Fermi level it is lowest (0.21) at +0.15 eV."]}, "run_times": {"this_property": ["Our DFT code, r²SCAN single point with density of states, 2 runs (12 atoms, 6×6×6 k-mesh, 11×11×11 k-mesh for the density of states): 43 to 44 s each on 16 vCPUs (AMD EPYC).", "Of these, the runs added for the analysis of the shells (methods run: r²SCAN) used 11 vCPU-minutes.", "Of these, the runs added for the analysis of the Fermi level (methods run: r²SCAN) used 12 vCPU-minutes.", "A calculation may also rest on runs that weren't added for it."]}}